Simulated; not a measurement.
{"formula": "Na2Rh2GeO6", "space_group": "C2/m", "property": "spin–orbit splittings at the band edges", "method": {"name": "r²SCAN with spin–orbit coupling", "program": "dft", "known_error": "In our tests on 11 semiconductors with no atom heavier than tellurium, r²SCAN's split-off energies were typically 5% under the measured ones (in Carrier and Wei, arXiv:cond-mat/0403409), while its gaps are usually too narrow, and its spin splittings have had only one test against measurement (Sakano et al., arXiv:1205.3005)."}, "notes": ["The bands, and so the gap, were made self-consistent with spin–orbit coupling, with no atom moved.", "The crystal has an inversion, which with time reversal keeps every level twofold, so no band's spins are split.", "Coordinates of k are in the reciprocal axes of the conventional cell.", "The remaining notes are on the crystal's structure and ground state.", "In our tests on compounds of Rh, Ir, Pd, Pt or Au with oxygen or a halogen, the gap in r²SCAN was typically 30 to 50% narrower than HSE06's, which may itself be too wide."], "values": {"r²SCAN_gap_without_the_coupling_eV": 2.18, "r²SCAN_gap_with_the_coupling_eV": 2.18, "valence_top_at": "zone-boundary point k = (0, 1, 0.5)", "conduction_bottom_at": "near k = (0.5, 0, −0.46)", "valence_spin_splitting_meV": 0, "valence_spin_splitting_coefficient_α_eV_Å": 0, "conduction_spin_splitting_meV": 0, "conduction_spin_splitting_coefficient_α_eV_Å": 0}, "structure": {"cell": {"a": 5.217, "b": 9.026, "c": 5.642, "beta": 109.04}, "sites": [["Na", "4g", 0, 0.1729, 0], ["Rh", "4h", 0, 0.334, 0.5], ["Ge", "2c", 0, 0, 0.5], ["O", "4i", 0.2435, 0, 0.3096], ["O", "8j", 0.225, 0.1609, 0.6901]], "relaxed_in": "r²SCAN", "starting_structure": "a calculated one from the Alexandria database"}, "ground_state": {"method": "r²SCAN", "program": "dft", "energy_above_hull_meV_per_atom": 0, "magnetic_order": "none"}, "notes_on_the_results": {"notes": ["Without the coupling, neither edge is a threefold level that lies clear of the other bands, so no split-off energy is given."]}, "run_times": {"this_property": ["r²SCAN+SOC single point with band energies (11 atoms, 84 k-points, with a search for the band edges over many further k-points): 12 s on 16 vCPUs (AMD EPYC)."]}}